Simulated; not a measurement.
{"formula": "TiNb2AuN", "space_group": "P4/mmm", "property": "orbital make-up of the electronic states", "method": {"name": "r²SCAN, with Löwdin's projections of the states", "program": "our DFT code", "known_error": "In our tests on 61 crystals, our DFT code and VASP agreed within 0.05 eV on a centre and 1 point on a share nine times in ten, but another choice of orbitals often changes a share by 10 to 60% of itself, and typically moves a centre by 0.1 eV, or by 0.3 for an early metal's d and 0.7 for a metal's p."}, "notes": ["Our DFT code projects the states on free atoms' orbitals, made orthogonal by Löwdin's method, and our own script averages over energy, so counts and shares are approximate.", "A shell's centre is the mean energy of the middle 80% of its filled states, over all its element's atoms, and its marks are the means around their 10% and 90% points. Its count includes its share of the bonds, so a formally empty shell has one too.", "What a shell has below the lowest energy that is counted, as in the 2s bands of N, O and F, is left out, so its count can be short.", "Energies are from the Fermi level, and states are counted down to −12 eV. A shell may have gaps between its marks, so its centre is a mean and needn't be a level. Weight in a distant band can pull a mark far out, and the centre too.", "Densities of states are of both spins, and are converged to about 5%, except beside narrow peaks and in dips. Those at the Fermi level are averaged over about 0.1 eV, so beside a steep edge they take in its tail.", "The rest of the states lies in shells that aren't named, such as most elements' outer s, or in no orbital, as between the atoms. Most metals' empty p shells aren't projected on, so their neighbours' counts and shares take in part of that weight.", "These states are calculated without spin–orbit coupling, which would split Au 5d."], "caution": "The crystal's structure or ground state is in some doubt; see the notes after the results.", "structure": {"cell": {"a": 4.232, "c": 4.148}, "sites": [["Ti", "1a", 0, 0, 0], ["Nb", "2e", 0, 0.5, 0.5], ["Au", "1c", 0.5, 0.5, 0], ["N", "1b", 0, 0, 0.5]], "relaxed_in": "r²SCAN", "starting_structure": "a calculated one from the Alexandria database"}, "values": {"filled_shells": {"Ti 3d": {"electrons_per_atom": 2.8, "centre_eV": -2.07, "lower_mark_eV": -6.0, "upper_mark_eV": -0.3}, "Nb 4d": {"electrons_per_atom": 4.1, "centre_eV": -2.57, "lower_mark_eV": -6.4, "upper_mark_eV": -0.4}, "Au 5d": {"electrons_per_atom": 9.5, "centre_eV": -5.26, "lower_mark_eV": -5.8, "upper_mark_eV": -3.9}, "N 2p": {"electrons_per_atom": 4.1, "centre_eV": -5.95, "lower_mark_eV": -7.4, "upper_mark_eV": -4.2}}, "states_at_the_fermi_level_per_eV_per_atom": 0.5, "mean_states_per_eV_per_atom_in_ranges_from_the_fermi_level": {"−1.5 to 0 eV": 0.69, "−0.3 to 0 eV": 0.53, "0 to 0.3 eV": 0.69, "0 to 1.5 eV": 0.81}, "shares_at_the_fermi_level_percent": {"Nb 4d": 61, "Ti 3d": 26, "Au 5d": 4, "N 2p": 2, "the rest": 6}, "states_at_the_fermi_level_per_eV_per_atom_of_its_element": {"Ti 3d": 0.65, "Nb 4d": 0.76, "Au 5d": 0.1, "N 2p": 0.056}}, "ground_state": {"method": "r²SCAN", "program": "our DFT code", "energy_above_hull_meV_per_atom": 105, "magnetic_order": "antiferromagnetic"}, "notes_on_the_results": {"notes": ["Within 1.5 eV of the Fermi level the density of states, per eV and atom and averaged over about 0.1 eV, is highest (1.01) at −0.50 eV. It stays above half of that from −0.78 to −0.12 eV. Within 1.5 eV of the Fermi level it is lowest (0.48) at −0.85 eV.", "The remaining notes are on the crystal's structure and ground state.", "Only some starts reach its moments, and DFT often gives such a metal moments that the real one lacks, so this one's may not be real."]}, "run_times": {"this_property": ["Our DFT code, r²SCAN single point with density of states (10 atoms, 324 k-points, 1,936-point k-mesh for the density of states, spin-polarised): 59 s on 16 vCPUs (Intel Xeon)."]}}